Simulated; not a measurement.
{"formula": "LaSc3Co", "space_group": "Pm-3m", "property": "relaxed structure and formation energy", "method": {"name": "r²SCAN", "program": "dft", "known_error": "On alloys and other crystals with few anions or none in our tests, it missed measured formation enthalpies by 0.05 eV per atom and volumes by 1.5% on average. Its competing phases and elements may have used any of our builds. Put on one zero, their energies agreed within 0.13 meV per atom in nine of ten, but about one magnetic run in fifty ended in another state."}, "notes": ["A learned potential took the relaxation's first steps, and DFT finished it. No distortion of lower symmetry was looked for, except any that an order of spins or orbitals brings, so the crystal may be unstable against one.", "The hull is built from a list of measured and predicted phases of these elements, in the same method. Most of those were relaxed by a learned potential and then loosely by DFT, which in a few left the potential's cell as it was.", "In our tests the cohesive energies of 22 transition metals missed by 0.4 eV per atom on average, and a compound carries its elements' errors in proportion.", "The states at the Fermi level are averaged over about 0.1 eV.", "The formation energy is relative to double hcp La, hcp Sc (ferromagnetic in r²SCAN, unlike the real metal; the moments lower that metal by about 40 meV per Sc atom) and ferromagnetic fcc Co (lower in r²SCAN than its usual form).", "Our list of phases has no other structure of this formula, so none was compared.", "r²SCAN puts the magnetic metals Cr, Fe and Co too low in energy beside many of their compounds, so one that has been made can seem unstable, most of all where that element is among its competing phases. In our tests, the formation energies of CoSb, Co₂P, Zr₂Co, HfCo₂, FeGe, FeSi and Cr₃Si lay about 0.1 to 0.2 eV per atom above measured ones, but those of Pt's alloys with Cr or Fe (CrPt₃, FePt, FePt₃ and Fe₃Pt) lay about as far below."], "structure": {"cell": {"a": 4.975}, "sites": [["La", "1a", 0, 0, 0], ["Sc", "3c", 0, 0.5, 0.5], ["Co", "1b", 0.5, 0.5, 0.5]], "relaxed_in": "r²SCAN", "before_relaxation": {"source": "a calculated one from the Alexandria database", "space_group": "Pm-3m", "cell": {"a": 4.984}, "sites": [["La", "1a", 0, 0, 0], ["Sc", "3c", 0, 0.5, 0.5], ["Co", "1b", 0.5, 0.5, 0.5]]}}, "values": {"formation_energy_eV_per_atom": -0.065, "energy_above_hull_meV_per_atom": 53, "cohesive_energy_eV_per_atom": 4.21, "band_gap_eV": 0.0, "states_at_fermi_level_per_eV_per_atom": 0.98, "unenhanced_sommerfeld_coefficient_mJ_per_K2_per_mol_of_atoms": 2.3, "density_g_per_cm3": 4.49, "volume_Å3_per_atom": 24.63, "magnetic_order": "none", "dimensions_of_bonding": 3, "is_polar": false, "nearest_neighbours_Å": {"Sc–Co": 2.49, "La–Sc": 3.52}, "neighbours": {"La": "12 Sc at 3.52 Å [cuboctahedron]", "Sc": "2 Co at 2.49 Å (180° apart), 4 La at 3.52 Å and 8 Sc at 3.52 Å", "Co": "6 Sc at 2.49 Å [octahedron]"}, "lowest_mixture_of_other_formulas": [{"formula": "ScCo", "space_group": "Pm-3m", "share_of_atoms": 0.4, "formation_energy_eV_per_atom": -0.295, "structure_is_from": "the Materials Project"}, {"formula": "Sc", "share_of_atoms": 0.4}, {"formula": "La", "share_of_atoms": 0.2}], "energy_above_that_mixture_meV_per_atom": 53}, "notes_on_the_results": {"notes": ["No lower state came from starting with parallel or opposed spins."]}, "run_times": {"relaxation_and_ground_state": ["The learned potential PET-OMat, first guess at the structure, which DFT may not use (5 atoms): 9 s on 4 vCPUs (Intel Xeon).", "r²SCAN single point, 16 runs: from 5 s (5 atoms, 432 k-points, light settings) to 31 s (10 atoms, 250 k-points, spin-polarised, light settings) on 4 vCPUs (AMD EPYC), summing to 3.4 min.", "r²SCAN relaxation (5 atoms, 500 k-points, 4 steps): 11 s on 4 vCPUs (AMD EPYC).", "r²SCAN single point with band energies (5 atoms, 500 k-points, bands at 100 k-points): 10 s on 4 vCPUs (AMD EPYC).", "Together these used 15 vCPU-minutes."]}}